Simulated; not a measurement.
{"formula": "AgAuTeSe3", "space_group": "P2_1/m", "property": "point defect", "of": {"defect": "Ag vacancy"}, "method": {"name": "r²SCAN+rVV10 supercell at one k-point, searched from several starting structures in PBEsol, corrected for its size, and set against HSE06's band edges", "program": "VASP 6.6.1, with our DFT code for the band edges and the permittivity, and pydefect 0.10.1 for the correction", "known_error": "This sort of defect wasn't checked systematically, but donors' levels deeper than 0.1 eV were 0.4 eV from measured ones on average, and anion vacancies' 0.6 eV; formation energies were 0.5 eV off for Schottky and Frenkel pairs, nearly all in halides, and a like calculation of neutral oxygen vacancies was 0.8 eV off; those tests had no host whose gap r²SCAN closes."}, "notes": ["Charges from +1 to −3 were calculated, in a supercell of 48 atoms whose images lie 11.6 Å apart. There, at one mean-value k-point, away from Γ, VASP relaxed 13 defect structures with PBEsol, and then, with r²SCAN+rVV10, the best at each charge that the defect held. A relaxation stops, often at its first step in the second functional, once it is predicted to gain under 4 meV more in the first or 8 meV in the second, and that gain is counted. One that runs out of steps may have up to 50 meV left. The size correction (after Kumagai and Oba) uses a static permittivity of 11 to 28 by axis, from our DFT code's perturbation theory with r²SCAN. That functional gives this crystal next to no gap, so the permittivity is a rough one, from a coarse k-mesh that avoids the points of high symmetry, and with the response to a field in HSE06.", "The remaining notes are on the crystal's structure and ground state.", "r²SCAN+rVV10 puts Cu's and Ag's filled d levels too high, so such a compound's gap is typically 0.6 to 1.1 eV too narrow, and can close."], "caution": "Some of these results are doubtful; see the notes after them.", "structure": {"cell": {"a": 4.437, "b": 7.856, "c": 8.646, "beta": 96.69}, "sites": [["Ag", "2e", 0.4893, 0.25, 0.6482], ["Au", "2a", 0, 0, 0], ["Te", "2e", 0.3828, 0.25, 0.9502], ["Se", "2e", 0.3977, 0.25, 0.35], ["Se", "4f", 0.0628, 0.0102, 0.2923]], "relaxed_in": "r²SCAN+rVV10", "starting_structure": "a calculated one, made by putting other elements into a structure from the Materials Project or the Crystallography Open Database and relaxing it with the learned potential PET-OMat"}, "values": {"host_band_gap_eV": 0.22, "stable_charges": [0, -1], "transition_levels": [{"charges": "0/-1", "above_valence_band_eV": 0.02, "below_conduction_band_eV": 0.21, "kind": "shallow acceptor"}], "formation_energy_with_fermi_level_at_valence_band_top_eV": {"0": 0.66, "-1": 0.68}, "formation_energy_with_fermi_level_in_mid_gap_eV": 0.57, "growth_for_these_energies": {"favours_the_defect": "most", "chemical_potentials_from_elements_at_0_K_eV": {"Ag": -0.16}, "in_equilibrium_with": ["the phases into which the crystal would decompose, in its place", "solid AgSe₂ (structure by analogy)", "solid Ag₂Se from the Materials Project"]}}, "ground_state": {"method": "r²SCAN+rVV10", "program": "our DFT code", "energy_above_hull_meV_per_atom": 36, "magnetic_order": "none"}, "notes_on_the_results": {"notes": ["Aligned by the mean electrostatic potential, HSE06's valence-band top lies 0.25 eV below r²SCAN+rVV10's, and its conduction-band bottom 0.07 eV above r²SCAN+rVV10's, whose bands overlap by 0.10 eV with the supercell's settings. Since its bands meet or nearly do, r²SCAN+rVV10's edges needn't be the same states as HSE06's, so whatever rests on them is rough. Spin–orbit coupling is left out, and may narrow that gap by up to a few tenths of an eV. Unless it is said below, a deep level stays put while those edges move, so its depth changes by that edge's shift.", "The level (0/−1) is shallow: no deeper state of its hole was found by a search that began in PBEsol, and a hydrogen-like model with a calculated band mass of 0.33 free-electron masses binds it by roughly 0.017 eV.", "At a charge of −1, its 3 nearest Se (at first 2.56 to 2.86 Å away) move about 0.05 Å inwards, and its nearest Te (at first 2.71 Å away) moves about 0.3 Å inwards.", "These energies put the crystal 36 meV per atom above its competing phases of other formulas, so it is taken as level with them, which narrows the chemical potentials' range or fixes them.", "With so narrow a gap in r²SCAN the bands are far from parabolic, so the band mass is rough, and so is a shallow level's depth."]}, "run_times": {"this_property": ["Our DFT code, r²SCAN single point, 2 runs (12 atoms): 9 s (45 k-points) and 44 s (300 k-points) on 4 vCPUs (Intel Xeon 6975P-C).", "Our DFT code, r²SCAN single point with band energies, 3 runs (12 atoms): from 22 s (160 k-points, bands at 10 k-points) to 40 s (160 k-points, bands at 248 k-points) on 4 vCPUs, summing to 85 s.", "Our DFT code, HSE06 single point with band energies (12 atoms, 54 k-points, bands at 7 k-points): 5.2 min on 16 vCPUs (Intel Xeon Platinum 8488C).", "Our DFT code, HSE06 single point (12 atoms, 54 k-points): 3.8 min on 16 vCPUs (AMD EPYC).", "Our DFT code, r²SCAN DFPT permittivity and Born charges with their ground state, stopped by an error (12 atoms, 45 k-points): 8.2 min on 16 vCPUs (Intel Xeon).", "Our DFT code, HSE06 DFPT permittivity and Born charges with their ground state (12 atoms, 45 k-points): 31 min on 32 vCPUs (AMD EPYC).", "Our DFT code, r²SCAN DFPT Γ-point phonons with their ground state (12 atoms, 45 k-points): 69 min on 4 vCPUs (Intel Xeon 6975P-C).", "pydefect, finite-size charge corrections, 12 runs: 2 to 5 s each on 4 vCPUs, summing to 34 s.", "Its runs, timed or not, include those on the perfect crystal, and any on an element, but not those behind its hull of competing phases."]}}